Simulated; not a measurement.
{"step": "HfH(NH2)Cl2* → Hf(NH2)Cl2* + H*", "face": "HfN(100)", "about": "Part of a network of reactions for the thermal atomic layer deposition of HfN on itself. The slab was cut from the crystal at rev-vdW-DF2's lattice (a = 4.529 Å), and is 6.9 Å thick, with its lowest 50% of atoms held and Hf and N outermost. In rev-vdW-DF2 it had the lowest surface energy of 6 endings with the film's own formula, of 6 low-index faces that aren't polar, each in its smallest cell. In rev-vdW-DF2's tests of this slab with Cl, CO and an adatom, a finer k-mesh than the energies' moved an energy of adsorption by up to 0.02 eV (1.1%), a wider cell (where the site was the same) by 0.01 eV (0.6%), and more held layers by 0.07 eV (3.0%), where the percentages are of those energies' mean size. Its low work function can bring the program's warning of density in the vacuum, but 7.5 Å more vacuum moved the energies of NH₃, NH₂ and Br by at most 0.001 eV (0.1% of their binding). Vibrations are taken on a rigid slab, so by the reduced mass the stretch of a bond to one of its N, other than H's, can be a quarter or more too low.", "method": "Plane-wave PAW DFT in our DFT code. rev-vdW-DF2 made the structures and vibrations, from starts that learned potentials proposed, and r²SCAN+rVV10, optB88-vdW and RPBE are single points on those structures. optB88-vdW is close kin to rev-vdW-DF2, so their agreement shows little, and RPBE has no dispersion, so it binds large fragments too weakly. A star marks what is adsorbed. Each fragment is alone in its cell on a clean face, where a film that grows is crowded and rough. Energies are electronic, with no zero-point energy unless they say so. The slab is Hf40N40, with its lowest 40 atoms held, in a cell of 1.03 nm² by 22.5 Å, with a dipole correction. Its k-mesh is 2×2 shifted for structures and 3×3 for energies, which are extrapolated from a Gaussian smearing of 0.2 eV. Each energy had a search for lower electronic states. rev-vdW-DF2's also tested for a magnet, and the other methods have spin only where it found one. Wavenumbers are with the slab held still, so by the reduced mass the stretch of a bond to one of its atoms is too low, by up to about half where that atom is much the lighter. Reactants and products are each at their lowest found, and apart, from runs that aren't among those timed here. Atoms count as bonded within 1.22 times the sum of their covalent radii plus 0.1 Å, and hollows of different stacking aren't told apart.", "search": "The learned potential PET-MAD began 18 scans and 40 guesses with the bonds half made, and refined the lowest, which it also tried at 24 other places. Another learned potential climbed from 32 copies of the lowest tops. DFT tried 1 of the lowest paths, and a lower one may exist. Moves between sites and conformers are taken to be faster than the step. One calculator jumped between all these structures, which is the likely cause of any warning on its trajectory's energy.", "known_errors": ["Against 15 barriers of small molecules on Ru, Rh, Ir and NiAl, derived from measurements (three are those of functionals that match molecular beams, one of them RPBE), the mean absolute error was 0.41 eV (46% of the mean size) in rev-vdW-DF2, 0.50 (55%) in r²SCAN+rVV10, 0.35 (39%) in optB88-vdW and 0.16 (18%) in RPBE. On average rev-vdW-DF2 put the 7 from the gas 0.56 eV (77%) too low, the 5 splittings on the surface 0.29 eV (31%) too low and the 3 recombinations 0.28 eV (22%) too high. In rev-vdW-DF2, 29 differences between them of over 0.2 eV (0.87 on average) were 58% off, and 86% had the right sign. So rev-vdW-DF2 missed our pass mark (0.2 eV and 25%, with differences under 50% off and 85% right in sign). RPBE met it. Trends between faces are barely tested. No measured case had a halogen, a precursor or a large ligand, or was on Mo or a silicide.", "In all 26 whole reactions that were checked against tabulated enthalpies (of metal halides, carbonyls and RuO₄), all four methods put the way from the gaseous precursor to the film too far uphill, by a mean 1.6 to 1.9 eV a molecule (47% to 57% of the mean size). Their spread doesn't show this error, and how it's shared among the steps is unknown.", "A random 162 steps were searched again on PET-MAD alone, about three times as hard and from another seed. In rev-vdW-DF2 its top was over 0.1 eV lower (about 14% of a typical barrier) in 24, and that much higher in 11. Only 10 of the lower ones were converged saddles that lead to the products, and those were at most 0.5 eV lower.", "As a test of the program alone, VASP made r²SCAN+rVV10 single points on the same structures for 1099 steps of smaller fragments without spin. Its barriers differed from our DFT code's by a mean 0.004 eV (0.6% of their mean size), and by at most 0.03."], "outcome": "The top is a saddle that was converged on DFT's forces, with a negative curvature along its mode. DFT relaxations from its two sides gave the structures before and after it. Those could stop at 0.05 eV/Å, so either may be a shelf and no true minimum.", "top_above_the_reactants_eV": {"rev-vdW-DF2": 1.52, "r²SCAN+rVV10": 1.56, "optB88-vdW": 1.5, "RPBE": 1.52, "range": "0.06 eV, 4% of their mean size (0.06 eV without RPBE)"}, "reaction_energy_eV": {"rev-vdW-DF2": 1.16, "r²SCAN+rVV10": 1.01, "optB88-vdW": 1.08, "RPBE": 1.0, "range": "0.16 eV, 15% of their mean size (0.15 eV without RPBE)", "signs": "agree"}, "rates": {"about": "By transition-state theory, at kT/h over the highest in free energy of the top and the two sides, with no tunnelling, diffusion or count of equivalent paths. Where two fragments meet, a constant is per site, and is to be multiplied by both coverages. The adsorbate's atoms vibrate harmonically on a rigid slab, with imaginary modes and those under 50 cm⁻¹ raised to that, which understates the entropy of what is loosely bound.", "°C": [200, 300, 400], "forward": {"rev-vdW-DF2_zero_point_change_to_the_top_eV": -0.08, "rev-vdW-DF2_prefactor_over_the_top_at_300_°C_per_s": "2.3e+13", "log10_rate_constant_per_s": {"rev-vdW-DF2": [-2.0, 0.7, 2.7], "r²SCAN+rVV10": [-2.5, 0.4, 2.3], "optB88-vdW": [-1.8, 0.9, 2.8], "RPBE": [-2.0, 0.7, 2.7], "range": [0.7, 0.5, 0.5], "range_without_RPBE": [0.7, 0.5, 0.5]}}, "backward": {"rev-vdW-DF2_zero_point_change_to_the_top_eV": -0.03, "rev-vdW-DF2_prefactor_over_the_top_at_300_°C_per_s": "7.3e+12", "log10_rate_constant_per_s": {"rev-vdW-DF2": [9.3, 9.9, 10.4], "r²SCAN+rVV10": [7.3, 8.3, 9.0], "optB88-vdW": [8.7, 9.5, 10.0], "RPBE": [7.6, 8.6, 9.2], "range": [2.0, 1.6, 1.4], "range_without_RPBE": [2.0, 1.6, 1.4]}}}, "in_rev-vdW-DF2": {"apart": {"HfH(NH2)Cl2*": "Hf to 4 Hf and 1 N; Cl to 1 Hf (×2); H to 1 Hf; N to 1 Hf", "Hf(NH2)Cl2*": "Hf to 4 Hf and 1 N; Cl to 1 Hf (×2); N to 1 Hf", "H*": "H to 1 Hf"}, "along_the_path": {"before": {"eV_against_the_top_on_the_structures_mesh": -1.49, "parting_Hf1–H4_Å": 1.97, "bonded": "Hf to 4 Hf and 1 N; Cl to 1 Hf (×2); H to 1 Hf; N to 1 Hf"}, "top": {"eV_against_the_top_on_the_structures_mesh": 0.0, "parting_Hf1–H4_Å": 3.39, "bonded": "Hf to 4 Hf and 1 N; Cl to 1 Hf (×2); H to 1 Hf; N to 1 Hf"}, "after": {"eV_against_the_top_on_the_structures_mesh": -0.02, "parting_Hf1–H4_Å": 3.79, "bonded": "Hf to 4 Hf and 1 N; Cl to 1 Hf (×2); H to 2 Hf; N to 1 Hf"}}, "at_the_top": {"bonds_to_the_slab_Å": {"Hf1–N(s)": [2.08], "Hf1–Hf(s)": [3.07, 3.12, 3.13, 3.2], "Cl2–Hf(s)": [2.68], "Cl3–Hf(s)": [2.62], "H4–Hf(s)": [2.05], "N5–Hf(s)": [2.31]}, "own_bonds_Å": {"Hf1–Cl2": 2.49, "Hf1–Cl3": 2.54, "Hf1–N5": 2.18, "N5–H6": 1.03, "N5–H7": 1.03}, "bader_charge_e": -0.96, "bader_charges_e": {"Hf1": 1.68, "Cl2": -0.73, "Cl3": -0.72, "H4": -0.55, "N5": -1.34, "H6": 0.35, "H7": 0.35}, "work_function_eV": {"clean": 2.87, "with_it": 3.22}, "d_band_centre_of_the_bonded_atoms_when_clean_eV": 1.44, "largest_move_of_a_slab_atom_Å": 0.23, "wavenumbers_cm-1": "444i 50 72 82 86 141 153 164 176 240 275 318 478 517 650 664 796 1087 1472 3331 3410", "structure_Å": "Hf1 0.00 0.00 2.08; Cl2 0.99 2.22 2.64; Cl3 2.17 -1.20 2.60; H4 -3.33 0.45 1.61; N5 -1.01 -1.92 2.30; H6 -1.98 -1.88 2.62; H7 -0.54 -2.67 2.81; Hf(s) 1.07 2.04 -0.03; Hf(s) 2.16 -1.07 -0.02; Hf(s) -2.09 0.96 0.05; Hf(s) -0.97 -2.10 0.00; N(s) 0.07 -0.04 0.01"}}, "run_times": ["a search for a fragment's poses with the learned potential PET-MAD (87 atoms): 500 s on 16 vCPUs (AMD EPYC).", "a search for a step's saddles with the learned potential PET-MAD (87 atoms): 1,139 s on 16 vCPUs (AMD EPYC).", "rev-vdW-DF2 search for a saddle and its ends in our DFT code, with the learned potential PET-MAD choosing the steps (87 atoms): 4,016 s on 16 vCPUs (Intel Xeon).", "rev-vdW-DF2 relaxation of a slab in our DFT code (80 atoms): 41 s on 16 vCPUs (AMD EPYC).", "rev-vdW-DF2 single point on a slab in our DFT code, with a search for lower electronic states, 3 runs (80 to 87 atoms): 29 to 815 s each on 16 vCPUs (AMD EPYC).", "r²SCAN+rVV10 single point on a slab in our DFT code, with a search for lower electronic states, 2 runs (80 to 87 atoms): 201 to 399 s each on 16 vCPUs (AMD EPYC, Intel Xeon).", "optB88-vdW single point on a slab in our DFT code, with a search for lower electronic states, 2 runs (80 to 87 atoms): 56 to 164 s each on 16 vCPUs (AMD EPYC, Intel Xeon).", "RPBE single point on a slab in our DFT code, with a search for lower electronic states, 2 runs (80 to 87 atoms): 48 to 51 s each on 16 vCPUs (AMD EPYC).", "searches for saddles and their ends with a learned potential, and not DFT (87 atoms): 7 s on one shared H100.", "rev-vdW-DF2 force constants of an adsorbate by finite differences in our DFT code, 2 runs (87 atoms): 707 to 1,648 s each on 16 vCPUs (AMD EPYC)."]}